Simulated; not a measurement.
{"formula": "RbLiBr2", "space_group": "Cmcm", "property": "effective masses", "method": {"name": "r²SCAN+rVV10 without spin–orbit coupling or phonons, as the bare bands' conductivity masses, averaged over each edge's carriers at 300 K", "program": "The DFT code and BoltzTraP2 26.3.1", "known_error": "In our tests against HSE06 with spin–orbit coupling, r²SCAN's mean masses were 8% off for the electrons of 12 semiconductors and 13% off for the holes of nine, which were mostly too light."}, "notes": ["A carrier's mass is the harmonic mean over directions.", "The distance to the next band is the least at one k-point, among the states within 0.1 eV of the edge.", "Values are capped at 50 mₑ. A heavier mass is only rough, and the interpolation's noise can make it far too light.", "The remaining notes are on the crystal's structure and ground state.", "The gap of a halide in r²SCAN+rVV10 is typically 25 to 35% too narrow, by our tests."], "structure": {"cell": {"a": 4.334, "b": 15.041, "c": 7.524}, "sites": [["Rb", "4c", 0, 0.3733, 0.25], ["Li", "4c", 0, 0.1083, 0.25], ["Br", "4a", 0, 0, 0], ["Br", "4c", 0, 0.6962, 0.25]], "relaxed_in": "r²SCAN+rVV10", "starting_structure": "a measured one from the Crystallography Open Database"}, "values": {"electron_mass_mₑ": 0.39, "electron_density_of_states_mass_mₑ": 0.38, "effective_density_of_conduction_states_at_300_K_per_cm3": 5.9e+18, "conduction_bottom_at": "Γ", "distance_to_the_next_conduction_band_eV": 1.54, "hole_mass_mₑ": 1.4, "hole_masses_by_direction_mₑ": {"along c": 0.47, "along a": "over 50", "along b": "over 50"}, "hole_density_of_states_mass_mₑ": 6.1, "effective_density_of_valence_states_at_300_K_per_cm3": 3.8e+20, "valence_top_at": "Γ", "distance_to_the_next_valence_band_eV": 0.11}, "ground_state": {"method": "r²SCAN+rVV10", "program": "dft", "energy_above_hull_meV_per_atom": 1, "magnetic_order": "none"}, "notes_on_the_results": {"notes": ["Holes, whose edge lies at Γ: 0.47 mₑ along c, 67 along a and 75 along b, with a harmonic mean of 1.40. Their density-of-states mass, with all bands and valleys, is 6.07 mₑ. At the edge's own wavevector, the next band lies 0.17 eV lower. Among the states within 0.1 eV of the edge, that vertical distance falls to about 0.11 eV."]}, "run_times": {"this_property": ["r²SCAN+rVV10 single point with band energies, 2 runs (8 atoms, 48 k-points): 8 s (bands at 31 k-points) and 12 s (bands at 56 k-points) on 4 vCPUs (AMD EPYC).", "r²SCAN+rVV10 single point with band energies, 4 runs (8 atoms, 48 k-points): from 6 s (bands at 249 k-points) to 8 s (bands at 320 k-points) on 16 vCPUs (AMD EPYC), summing to 29 s.", "BoltzTraP2, band interpolation and Boltzmann transport (8 atoms, 6 bands, 507 irreducible k-points): 16 s on 4 vCPUs (AMD EPYC).", "Together these used 10 vCPU-minutes."]}}